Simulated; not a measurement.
{"material": "amorphous SiO₂/largely crystalline HfO₂ with an oxide layer of 75% Sr and 25% Ge", "family": "dipole layers between amorphous silica and largely crystalline hafnia", "design": {"dopant": "Ge", "codopant": "Sr", "share": 75}, "added_cations_1e14_per_cm2": {"Ge": 1.81, "Sr": 5.44}, "method": "Learned potentials made this structure. NEP89 quenched the two films, and PET-MAD relaxed them, and then, with every mass set to 25 u, melted the middle of the stack at 5000 K, held it at 3200 K for 4.5 ps, cooled it to 1400 K in 9 ps and then to 100 K, and relaxed it. r²SCAN at 500 eV (PAW, Γ point, dipole correction) then relaxed it for up to 12 steps, towards 0.12 eV/Å. Atoms tagged 0 stayed where the potentials put them, and those tagged 2 moved as one body. The undoped stacks' and crystalline oxides' values were calculated beforehand in the DFT code, with the same PAW files. A threshold shift is the vacuum step of a blank, which is the same stack with a layer of HfO₂, less this stack's.", "check_against_measurements": "This method missed its check: for six elements, differences between mean shifts were 0.32 V off, where 0.25 was allowed and predicting no change gives 0.44. That supports a large change's direction, and not its size. The other quantities are unchecked. No measured shift was compared for Ge. Measured with Sr alone, in other stacks: the most negative of five caps of unknown dose (Kirsch et al., Applied Physics Letters, 2008), whose shifts were 0.25 to 0.6 V in size (Sivasubramani et al., VLSI Symposium 2007).", "limits": "There is no silicon channel, gate metal or fixed charge, and the layer was put at the interface by hand. The potentials have no explicit long-range electrostatics. PET-MAD's energies favour large dipoles more than r²SCAN's do, so it probably exaggerates differences between layers. The slab's free faces can set its gap. The melt's height is fixed by an assumed volume for each oxide, which the added thickness mostly repeats.", "note": "This is one small glass. Its step scatters from glass to glass by 0.6 to 1.2 V, depending on the layer, so only the mean of many is a prediction. A state's shares are as the DFT code divides it among the atoms, and another division would give other shares.", "zero_of_the_shifts": "The blank only adds HfO₂ to HfO₂, which should shift nothing, yet its vacuum step lies 0.26 ± 0.05 V from that of the stack with no layer, for an unknown cause. So the zero of these shifts is unsure by about that much, and those from the blank were mostly more negative than the measured ones.", "threshold_shift_of_all_cells_V": {"mean": -0.923, "standard_error": 0.083, "cells": 128, "mean_from_the_stack_with_no_layer": -0.659}, "r2SCAN": {"vacuum_step_hafnia_less_silica_eV": -0.217, "slab_gap_eV": 4.015, "highest_filled_state_shares": {"O": 0.96, "Si": 0.0, "Hf": 0.04, "Sr": 0.0, "Ge": 0.0}, "lowest_empty_state_shares": {"O": 0.67, "Si": 0.17, "Hf": 0.04, "Sr": 0.09, "Ge": 0.03}, "threshold_shift_V": -1.641, "largest_force_left_eV_per_angstrom": 0.099, "dopants": {"Ge": {"effective_coordination_number": 4.27, "oxygen_bond_angstrom": 1.794, "share_of_its_oxygens_on_Si": 0.22, "share_of_its_oxygens_on_Hf": 0.78}, "Sr": {"effective_coordination_number": 4.98, "oxygen_bond_angstrom": 2.527, "share_of_its_oxygens_on_Si": 0.55, "share_of_its_oxygens_on_Hf": 0.59}}, "Si_O_Si_bridges": 42, "oxygens_on_one_Si": 12, "O_O_bonds": 0}, "structure_from_the_learned_potentials": {"cell_angstrom": [10.5, 10.5, 29.0], "elements": "O O Si O Si O O O O O Si Si O O O O O O O Si O O Si O O O O O Si O O O O Si O Si O Si O O Si O O O Si O O O Si O Si Si Si Si Si O O O O O O O O O Si Si Si Si O Si O Si Hf O O O Hf Hf O O O O O O Hf Hf O O O O O O O O O O O O O O O Hf Hf O O Hf Hf O O Hf Hf O O O Hf O O Hf Hf Hf O Hf O O O O O Hf O O Hf Hf O Hf O O O O Hf Hf O O Hf Hf O O Sr O Sr Sr O Sr Sr O Ge O O Sr Ge O O O", "tags": "000100110111100000111011001101010000010101100100101111111100111110000000112212212121222121111221222222112111122221221122112121122211211112121112111111111111111111", "positions_angstrom": [[3.497, 2.172, 6.201], [4.709, 10.22, 8.528], [0.591, 2.062, 8.563], [7.431, 2.577, 9.163], [2.102, 1.363, 6.211], [1.678, 7.81, 5.103], [0.916, 1.991, 10.168], [3.564, 1.89, 10.502], [9.574, 1.588, 8.219], [8.604, 0.664, 10.513], [6.074, 3.421, 9.123], [0.377, 5.114, 14.45], [5.638, 3.839, 10.584], [1.025, 2.388, 5.546], [9.637, 4.157, 6.294], [4.038, 8.484, 5.755], [7.383, 0.137, 8.17], [5.687, 0.768, 6.361], [5.152, 8.151, 10.292], [5.345, 5.189, 11.479], [9.791, 6.413, 10.469], [10.448, 8.305, 8.836], [4.195, 0.403, 9.946], [8.83, 2.838, 12.173], [1.365, 6.654, 7.484], [8.922, 6.267, 7.915], [7.857, 7.97, 9.635], [2.363, 7.666, 9.748], [2.509, 8.99, 5.861], [9.607, 6.33, 18.233], [2.26, 10.498, 5.336], [2.689, 10.249, 10.358], [4.19, 7.248, 8.132], [8.236, 1.189, 9.038], [9.948, 6.637, 5.568], [6.011, 10.142, 7.502], [7.526, 5.428, 5.874], [3.932, 7.212, 9.727], [5.747, 3.474, 6.276], [7.035, 8.82, 11.955], [4.978, 2.168, 6.816], [0.307, 6.24, 15.723], [10.18, 5.835, 13.186], [4.911, 2.234, 8.459], [9.001, 5.64, 6.423], [3.289, 0.378, 18.305], [5.216, 6.1, 6.236], [1.629, 1.094, 7.76], [0.74, 0.324, 13.561], [0.963, 3.523, 7.923], [5.476, 9.435, 15.04], [9.254, 7.195, 9.199], [6.175, 10.192, 12.307], [2.162, 1.2, 10.96], [6.677, 7.766, 10.736], [4.065, 5.867, 10.629], [5.263, 4.825, 12.998], [1.767, 1.244, 12.529], [6.573, 4.87, 8.329], [2.074, 9.091, 7.414], [7.214, 0.853, 12.742], [5.417, 0.198, 10.983], [9.781, 0.333, 12.757], [3.079, 8.156, 17.603], [8.644, 1.274, 12.05], [6.244, 4.941, 6.722], [4.938, 7.596, 6.764], [1.471, 7.997, 8.409], [6.199, 8.6, 7.036], [1.042, 6.544, 5.885], [1.518, 5.007, 5.601], [0.704, 3.779, 6.321], [9.821, 7.21, 20.062], [4.355, 8.668, 19.714], [6.384, 6.482, 22.082], [9.884, 3.958, 21.892], [6.576, 1.788, 19.869], [8.133, 5.366, 22.374], [8.129, 9.245, 23.828], [1.069, 2.83, 19.84], [6.384, 3.957, 21.89], [4.704, 1.159, 20.404], [2.883, 6.481, 22.083], [4.561, 6.045, 20.155], [4.633, 5.367, 22.374], [1.132, 0.119, 22.36], [8.136, 6.806, 23.894], [8.344, 2.898, 19.846], [9.882, 1.238, 22.074], [8.155, 0.447, 20.248], [6.215, 3.512, 18.654], [5.925, 8.513, 17.872], [1.121, 0.414, 20.305], [4.631, 9.246, 23.831], [4.633, 6.806, 23.897], [8.374, 5.574, 20.338], [6.38, 9.209, 21.878], [4.631, 3.992, 23.843], [9.883, 6.484, 22.072], [4.631, 1.55, 23.888], [9.883, 9.212, 21.876], [6.384, 7.956, 23.464], [6.415, 1.363, 16.264], [6.531, 6.131, 18.568], [2.883, 9.207, 21.877], [1.345, 4.255, 18.51], [9.96, 1.581, 19.802], [9.963, 1.026, 17.911], [8.054, 8.178, 19.764], [1.132, 5.366, 22.372], [9.883, 7.954, 23.459], [1.134, 3.993, 23.844], [1.132, 1.55, 23.89], [6.419, 0.795, 18.177], [2.883, 7.955, 23.465], [2.882, 1.233, 22.072], [1.542, 3.21, 16.786], [2.817, 1.54, 19.796], [9.883, 2.7, 23.472], [6.382, 2.699, 23.47], [4.519, 10.169, 16.155], [6.381, 6.87, 16.637], [8.132, 3.992, 23.846], [3.341, 3.346, 18.876], [2.881, 3.957, 21.889], [7.865, 5.292, 16.403], [4.906, 5.508, 16.608], [4.631, 0.117, 22.358], [1.128, 6.805, 23.894], [6.382, 1.234, 22.076], [6.118, 7.648, 19.937], [4.646, 4.828, 18.5], [8.132, 1.55, 23.892], [2.609, 7.336, 19.489], [8.162, 2.166, 15.979], [9.957, 3.86, 14.883], [0.878, 8.248, 19.457], [1.131, 9.245, 23.83], [10.206, 2.388, 16.333], [8.132, 0.12, 22.359], [1.073, 5.761, 20.188], [5.348, 2.561, 15.243], [8.099, 4.538, 18.695], [2.883, 2.699, 23.468], [5.124, 9.892, 13.502], [6.914, 10.092, 15.412], [3.0, 2.729, 14.853], [1.944, 4.846, 14.256], [10.452, 4.367, 11.328], [8.332, 9.702, 17.843], [2.697, 5.767, 18.141], [2.96, 6.727, 15.618], [9.979, 8.079, 12.385], [0.697, 1.203, 14.915], [9.273, 6.41, 16.532], [1.137, 9.296, 13.607], [9.848, 3.817, 17.901], [7.297, 3.802, 14.127], [4.226, 9.452, 17.905], [8.291, 7.81, 16.221], [5.33, 7.83, 15.165], [6.628, 6.232, 11.231]]}, "structure_after_r2SCAN": {"cell_angstrom": [10.5, 10.5, 29.0], "elements": "O O Si O Si O O O O O Si Si O O O O O O O Si O O Si O O O O O Si O O O O Si O Si O Si O O Si O O O Si O O O Si O Si Si Si Si Si O O O O O O O O O Si Si Si Si O Si O Si Hf O O O Hf Hf O O O O O O Hf Hf O O O O O O O O O O O O O O O Hf Hf O O Hf Hf O O Hf Hf O O O Hf O O Hf Hf Hf O Hf O O O O O Hf O O Hf Hf O Hf O O O O Hf Hf O O Hf Hf O O Sr O Sr Sr O Sr Sr O Ge O O Sr Ge O O O", "tags": "000100110111100000111011001101010000010101100100101111111100111110000000112212212121222121111221222222112111122221221122112121122211211112121112111111111111111111", "positions_angstrom": [[3.497, 2.172, 6.201], [4.709, 10.22, 8.528], [0.591, 2.062, 8.563], [7.433, 2.576, 9.162], [2.102, 1.363, 6.211], [1.678, 7.81, 5.103], [0.925, 1.959, 10.156], [3.562, 1.88, 10.506], [9.574, 1.588, 8.219], [8.61, 0.616, 10.483], [6.078, 3.421, 9.124], [0.374, 4.921, 14.316], [5.642, 3.846, 10.578], [1.025, 2.388, 5.546], [9.637, 4.157, 6.294], [4.038, 8.484, 5.755], [7.383, 0.137, 8.17], [5.687, 0.768, 6.361], [5.135, 8.167, 10.29], [5.349, 5.197, 11.475], [9.726, 6.465, 10.508], [10.448, 8.305, 8.836], [4.213, 0.41, 9.935], [8.866, 2.818, 12.053], [1.365, 6.654, 7.484], [8.922, 6.267, 7.915], [7.812, 7.973, 9.565], [2.362, 7.652, 9.737], [2.509, 8.99, 5.861], [9.583, 6.238, 18.043], [2.26, 10.498, 5.336], [2.716, 10.227, 10.298], [4.19, 7.248, 8.132], [8.236, 1.189, 9.038], [9.948, 6.637, 5.568], [6.011, 10.142, 7.502], [7.526, 5.428, 5.874], [3.928, 7.215, 9.728], [5.747, 3.474, 6.276], [7.063, 8.833, 11.901], [4.978, 2.168, 6.816], [0.41, 5.989, 15.626], [10.014, 5.707, 13.192], [4.911, 2.234, 8.459], [9.001, 5.64, 6.423], [3.361, 0.153, 18.183], [5.216, 6.1, 6.236], [1.629, 1.094, 7.76], [0.752, 0.18, 13.484], [0.963, 3.523, 7.923], [5.53, 9.315, 14.906], [9.24, 7.218, 9.203], [6.204, 10.21, 12.257], [2.166, 1.152, 10.928], [6.666, 7.774, 10.698], [4.073, 5.867, 10.615], [5.264, 4.826, 12.989], [1.791, 1.114, 12.49], [6.573, 4.87, 8.329], [2.074, 9.091, 7.414], [7.235, 0.871, 12.703], [5.471, 0.235, 10.925], [9.778, 0.304, 12.726], [3.177, 7.955, 17.424], [8.675, 1.254, 12.003], [6.244, 4.941, 6.722], [4.938, 7.596, 6.764], [1.471, 7.997, 8.409], [6.199, 8.6, 7.036], [1.042, 6.544, 5.885], [1.518, 5.007, 5.601], [0.704, 3.779, 6.321], [9.9, 7.001, 19.901], [4.469, 8.436, 19.551], [6.462, 6.173, 21.88], [9.962, 3.65, 21.69], [6.662, 1.584, 19.704], [8.211, 5.058, 22.172], [8.207, 8.937, 23.626], [1.13, 2.616, 19.63], [6.462, 3.649, 21.688], [4.78, 1.018, 20.24], [2.961, 6.172, 21.882], [4.65, 5.779, 19.958], [4.711, 5.059, 22.172], [1.21, -0.19, 22.158], [8.214, 6.498, 23.692], [8.431, 2.687, 19.598], [9.96, 0.93, 21.872], [8.233, 0.225, 20.066], [6.283, 3.29, 18.431], [6.015, 8.301, 17.673], [1.203, 0.191, 20.117], [4.709, 8.938, 23.63], [4.711, 6.497, 23.695], [8.419, 5.351, 20.139], [6.458, 8.901, 21.677], [4.709, 3.684, 23.641], [9.961, 6.175, 21.87], [4.709, 1.242, 23.687], [9.961, 8.904, 21.675], [6.462, 7.648, 23.263], [6.458, 1.222, 16.153], [6.599, 5.918, 18.333], [2.961, 8.899, 21.676], [1.442, 4.059, 18.329], [10.037, 1.358, 19.664], [10.005, 0.846, 17.757], [8.123, 7.964, 19.603], [1.21, 5.058, 22.171], [9.961, 7.646, 23.257], [1.212, 3.684, 23.643], [1.21, 1.242, 23.689], [6.476, 0.558, 18.038], [2.961, 7.647, 23.263], [2.96, 0.925, 21.871], [1.618, 3.047, 16.581], [2.893, 1.35, 19.638], [9.961, 2.391, 23.27], [6.46, 2.391, 23.269], [4.587, 10.014, 16.035], [6.444, 6.698, 16.416], [8.21, 3.684, 23.645], [3.417, 3.145, 18.676], [2.959, 3.648, 21.687], [7.935, 5.116, 16.194], [4.98, 5.34, 16.377], [4.709, -0.191, 22.156], [1.206, 6.497, 23.692], [6.46, 0.925, 21.874], [6.214, 7.386, 19.767], [4.724, 4.617, 18.268], [8.21, 1.242, 23.691], [2.707, 7.121, 19.299], [8.198, 2.03, 15.878], [10.008, 3.628, 14.714], [0.972, 8.012, 19.286], [1.209, 8.937, 23.629], [10.264, 2.217, 16.218], [8.21, -0.188, 22.157], [1.145, 5.522, 19.978], [5.379, 2.423, 15.146], [8.156, 4.345, 18.478], [2.961, 2.391, 23.266], [5.123, 9.859, 13.402], [6.979, 9.97, 15.239], [3.031, 2.57, 14.669], [1.91, 4.68, 13.923], [10.477, 4.398, 11.283], [8.394, 9.483, 17.681], [2.789, 5.564, 17.931], [3.029, 6.523, 15.426], [9.668, 7.981, 12.622], [0.778, 1.01, 14.855], [9.334, 6.238, 16.337], [1.062, 9.134, 13.486], [9.942, 3.721, 17.691], [7.331, 3.674, 14.049], [4.323, 9.251, 17.76], [8.374, 7.626, 15.896], [5.404, 7.708, 14.959], [6.621, 6.25, 11.214]]}, "run_times": ["melt and quench of 2 cells with the learned potential PET-MAD, 64 runs (162 atoms): 2,434 to 6,188 s each on 4 vCPUs (AMD EPYC, Intel Xeon).", "r²SCAN relaxation, 128 runs (162 atoms): 106 to 1,242 s each on 16 vCPUs (AMD EPYC, Intel Xeon).", "HSE06 single point, 4 runs (162 atoms): 413 to 866 s each on 16 vCPUs (AMD EPYC, Intel Xeon)."]}